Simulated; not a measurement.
{"formula": "BaY2F8", "space_group": "I-42m", "property": "orbital make-up of the electronic states", "method": {"name": "r²SCAN, with Löwdin's projections of the states", "program": "our DFT code", "known_error": "In our tests on 61 crystals, our DFT code and VASP agreed within 0.05 eV on a centre and 1 point on a share nine times in ten, but another choice of orbitals often changes a share by 10 to 60% of itself, and typically moves a centre by 0.1 eV, or by 0.3 for an early metal's d and 0.7 for a metal's p."}, "notes": ["Our DFT code projects the states on free atoms' orbitals, made orthogonal by Löwdin's method, and our own script averages over energy, so counts and shares are approximate.", "A shell's centre is the mean energy of the middle 80% of its filled states, over all its element's atoms, and its marks are the means around their 10% and 90% points. Its count includes its share of the bonds, so a formally empty shell has one too.", "What a shell has below the lowest energy that is counted, as in the 2s bands of N, O and F, is left out, so its count can be short.", "Energies are from the valence-band top, and states are counted down to −12 eV, or −17 for Ba 5p. A shell may have gaps between its marks, so its centre is a mean and needn't be a level. Weight in a distant band can pull a mark far out, and the centre too.", "The shares of the highest filled and the lowest empty state are means over any states that are degenerate with them. Those within 0.3 eV can differ, since a flatter band nearby can outweigh that state.", "The empty d shell of Ba is projected on for the shares, and not for the counts.", "The d shells of Ba and Y are wide enough to take in part of the neighbours' states, so their weight in the filled states can be too high.", "These states are calculated without spin–orbit coupling, which would split Ba 5p.", "The remaining notes are on the crystal's structure and ground state.", "The gap of a halide in r²SCAN is typically 25 to 35% too narrow, by our tests."], "caution": "Some of these results are doubtful; see the notes after them.", "values": {"filled_shells": {"Ba 5p": {"electrons_per_atom": 5.9, "centre_eV": -7.85, "lower_mark_eV": -7.9, "upper_mark_eV": -6.4}, "Y 4d": {"electrons_per_atom": 1.0, "centre_eV": -1.64, "lower_mark_eV": -2.3, "upper_mark_eV": -0.5}, "F 2p": {"electrons_per_atom": 5.6, "centre_eV": -0.95, "lower_mark_eV": -2.1, "upper_mark_eV": -0.1}}, "shares_within_0.3_eV_of_the_valence_band_top_percent": {"F 2p": 97, "Y 4d": 1, "the rest": 1}, "shares_within_0.3_eV_of_the_conduction_band_bottom_percent": {"F 2p": 1, "Y 4d": 1, "the rest": 98}, "shares_of_the_highest_filled_state_percent": {"F 2p": 98, "the rest": 1}, "shares_of_the_lowest_empty_state_percent": {"the rest": 99}}, "structure": {"cell": {"a": 5.367, "c": 13.455}, "sites": [["Ba", "2a", 0, 0, 0], ["Y", "4e", 0, 0, 0.311], ["F", "8i", 0.2059, 0.2059, 0.1912], ["F", "8i", 0.2063, 0.2063, 0.4143]], "relaxed_in": "r²SCAN", "starting_structure": "a calculated one from the Materials Project"}, "ground_state": {"method": "r²SCAN", "program": "our DFT code", "energy_above_hull_meV_per_atom": 138, "magnetic_order": "none"}, "notes_on_the_results": {"notes": ["The highest energy at which Ba 5p holds most of the states is −7.81 eV, and the next band begins 5.35 eV above that.", "The rest of the states lies in shells that aren't named, such as most elements' outer s, or in no orbital, as between the atoms. At the conduction-band bottom it is so large that the named shells are a poor description. Most metals' empty p shells aren't projected on, so their neighbours' counts and shares take in part of that weight.", "The remaining notes are on the crystal's structure and ground state.", "The crystal's relaxation began in space group I-4 with 11 atoms in the primitive cell, and ended within 0.03 Å of the higher symmetry of space group I-42m.", "The crystal lies 138 meV per atom above another structure of this formula, one from the Materials Project in space group C2/m."]}, "run_times": {"this_property": ["Our DFT code, r²SCAN single point with density of states, 2 runs (11 atoms, 5×5×5 k-mesh, 11×11×11 k-mesh for the density of states): 16 to 18 s each on 16 vCPUs (AMD EPYC).", "Of these, the runs added for the analysis of the shells (methods run: r²SCAN) used 4.8 vCPU-minutes.", "Of these, the runs added for the analysis of the band edges (methods run: r²SCAN) used 4.3 vCPU-minutes.", "A calculation may also rest on runs that weren't added for it."]}}